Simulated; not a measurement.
{"formula": "C8H7N3", "space_group": "P2_1/c", "property": "orbital make-up of the electronic states", "method": {"name": "r²SCAN+rVV10, with Löwdin's projections of the states", "program": "our DFT code", "known_error": "In our tests on 61 crystals, our DFT code and VASP agreed within 0.05 eV on a centre and 1 point on a share nine times in ten, but another choice of orbitals often changes a share by 10 to 60% of itself, and typically moves a centre by 0.1 eV, or by 0.3 for an early metal's d and 0.7 for a metal's p."}, "notes": ["Our DFT code projects the states on free atoms' orbitals, made orthogonal by Löwdin's method, and our own script averages over energy, so counts and shares are approximate.", "A shell's centre is the mean energy of the middle 80% of its filled states, over all its element's atoms, and its marks are the means around their 10% and 90% points. Its count includes its share of the bonds, so a formally empty shell has one too.", "Energies are from the valence-band top, and states are counted down to −12 eV. A shell may have gaps between its marks, so its centre is a mean and needn't be a level. Weight in a distant band can pull a mark far out, and the centre too.", "The shares of the highest filled and the lowest empty state are means over any states that are degenerate with them. Those within 0.3 eV can differ, since a flatter band nearby can outweigh that state.", "The rest of the states lies in shells that aren't named, such as most elements' outer s, or in no orbital, as between the atoms.", "The remaining notes are on the crystal's structure and ground state.", "In a crystal of molecules, the gap in r²SCAN+rVV10 was typically 35 to 45% narrower than by G₀W₀ in our tests."], "caution": "Some of these results are doubtful; see the notes after them.", "structure": {"cell": {"a": 8.046, "b": 6.504, "c": 12.725, "beta": 99.36}, "sites": [["C", "4e", 0.0848, 0.2519, 0.1093], ["C", "4e", 0.1078, 0.1173, 0.1956], ["C", "4e", 0.1531, 0.2093, 0.0177], ["C", "4e", 0.2029, 0.5621, 0.6944], ["C", "4e", 0.2418, 0.0283, 0.0152], ["C", "4e", 0.2676, 0.604, 0.6024], ["C", "4e", 0.3211, 0.5716, 0.4306], ["C", "4e", 0.3656, 0.7227, 0.0689], ["H", "4e", 0.0122, 0.1088, 0.6135], ["H", "4e", 0.0493, 0.1535, 0.2644], ["H", "4e", 0.1369, 0.1845, 0.4511], ["H", "4e", 0.2245, 0.6646, 0.7625], ["H", "4e", 0.2725, 0.1371, 0.826], ["H", "4e", 0.3988, 0.5604, 0.2078], ["H", "4e", 0.4899, 0.0473, 0.6005], ["N", "4e", 0.3278, 0.5039, 0.3364], ["N", "4e", 0.3895, 0.7423, 0.9677], ["N", "4e", 0.4242, 0.5693, 0.1309]], "relaxed_in": "r²SCAN+rVV10", "starting_structure": "a measured one from the Crystallography Open Database"}, "values": {"filled_shells": {"C 2p": {"electrons_per_atom": 2.7, "centre_eV": -4.92, "lower_mark_eV": -9.7, "upper_mark_eV": -1.0}, "H 1s": {"electrons_per_atom": 0.6, "centre_eV": -6.41, "lower_mark_eV": -10.2, "upper_mark_eV": -3.3}, "N 2p": {"electrons_per_atom": 4.0, "centre_eV": -3.87, "lower_mark_eV": -9.1, "upper_mark_eV": -0.3}}, "shares_within_0.3_eV_of_the_valence_band_top_percent": {"N 2p": 85, "C 2p": 14, "the rest": 2}, "shares_within_0.3_eV_of_the_conduction_band_bottom_percent": {"C 2p": 68, "N 2p": 29, "the rest": 3}, "shares_of_the_highest_filled_state_percent": {"N 2p": 82, "C 2p": 17, "the rest": 2}, "shares_of_the_lowest_empty_state_percent": {"C 2p": 69, "N 2p": 27, "the rest": 3}}, "ground_state": {"method": "r²SCAN+rVV10", "program": "our DFT code", "energy_above_hull_meV_per_atom": 169, "magnetic_order": "none"}, "notes_on_the_results": {"notes": ["What a shell has below the lowest energy that is counted, as in the 2s bands of N, O and F, is left out, so its count can be short. That limit may run through a band here, so the marks and centres of H 1s may depend on it.", "The remaining notes are on the crystal's structure and ground state.", "Its volume ends 6% smaller than in the measured structure from which it began. The calculation leaves out thermal and zero-point expansion."]}, "run_times": {"this_property": ["Our DFT code, r²SCAN+rVV10 single point with density of states (72 atoms, 48 k-points, 315-point k-mesh for the density of states): 3.0 min on 16 vCPUs (Intel Xeon)."]}}